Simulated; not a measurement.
{"formula": "Y3Mg4Pd4", "space_group": "Immm", "property": "plasma frequency and Fermi velocity", "method": {"name": "r²SCAN", "program": "The DFT code and BoltzTraP2 26.3.1", "known_error": "In our tests on 28 metals, its plasma frequencies missed the measured ones by 13% in the median and were mostly too high, most of all in the magnets Fe and FeSn, at 1.7 and 2.6 times the measured."}, "notes": ["BoltzTraP2 interpolated the bands from 1151 irreducible k-points. The sums over the Fermi surface are at 300 K, without spin–orbit coupling. The plasma frequency is Drude's, unscreened. All electrons are taken to have one mean free path λ, which isn't calculated. Correlations that make electrons heavier are left out."], "values": {"plasma_frequency_eV": 3.59, "rms_fermi_velocity_1e5_m_per_s": 4.46, "resistivity_times_mean_free_path_1e-16_ohm_m2": 18.3, "lowest_plasma_frequency_eV": 3.25, "highest_plasma_frequency_eV": 3.9, "resistivity_times_mean_free_path_along_best_axis_1e-16_ohm_m2": 15.2, "resistivity_times_mean_free_path_along_worst_axis_1e-16_ohm_m2": 23.0}, "structure": {"cell": {"a": 3.915, "b": 8.042, "c": 14.749}, "sites": [["Y", "2a", 0, 0, 0], ["Y", "4j", 0.5, 0, 0.3849], ["Mg", "8l", 0, 0.309, 0.3279], ["Pd", "4h", 0, 0.1915, 0.5], ["Pd", "4i", 0, 0, 0.2348]], "relaxed_in": "r²SCAN", "starting_structure": "a calculated one from the Alexandria database"}, "ground_state": {"method": "r²SCAN", "program": "dft", "energy_above_hull_meV_per_atom": 44, "magnetic_order": "none"}, "notes_on_the_results": {"notes": ["The plasma frequency is 3.90 eV along a, 3.59 along b and 3.25 along c, with a root mean square of 3.59. On their own k-mesh, these sums have 0.52 states per eV and atom at the Fermi level.", "The resistivity times λ is 15.2 × 10⁻¹⁶ Ω m² along a, 18.5 along b and 23.0 along c, with a harmonic mean of 18.3."]}, "run_times": {"this_property": ["r²SCAN single point with band energies, 7 runs (11 atoms, 225 k-points): from 9 s (bands at 77 k-points) to 32 s (bands at 1,151 k-points) on 16 vCPUs (AMD EPYC), summing to 2.2 min.", "BoltzTraP2, band interpolation and Boltzmann transport, 4 runs (11 atoms): from 6 s (7 bands, 77 irreducible k-points) to 13 s (8 bands, 1,151 irreducible k-points) on 4 vCPUs (AMD EPYC), summing to 37 s.", "Together these used 38 vCPU-minutes."]}}